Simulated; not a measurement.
{"formula": "Hf3FeIr2", "space_group": "Cmmm", "property": "plasma frequency and Fermi velocity", "method": {"name": "r²SCAN", "program": "The DFT code and BoltzTraP2 26.3.1", "known_error": "In our tests on 28 metals, its plasma frequencies missed the measured ones by 13% in the median and were mostly too high, most of all in the magnets Fe and FeSn, at 1.7 and 2.6 times the measured."}, "notes": ["BoltzTraP2 interpolated the bands from 3210 irreducible k-points. The sums over the Fermi surface are at 300 K, without spin–orbit coupling. The plasma frequency is Drude's, unscreened. All electrons are taken to have one mean free path λ, which isn't calculated. Correlations that make electrons heavier are left out.", "These are the figures of the magnetic order that is given, and can change much with that order.", "The remaining notes are on the crystal's structure and ground state.", "r²SCAN puts the magnetic metals Cr, Fe and Co too low in energy beside many of their compounds, so one that has been made can seem unstable, most of all where that element is among its competing phases.", "r²SCAN can give a metal moments that are too large, or that the real one lacks, and can choose the wrong order."], "values": {"plasma_frequency_eV": 4.41, "rms_fermi_velocity_1e5_m_per_s": 4.67, "resistivity_times_mean_free_path_1e-16_ohm_m2": 12.9, "lowest_plasma_frequency_eV": 4.28, "highest_plasma_frequency_eV": 4.66, "resistivity_times_mean_free_path_along_best_axis_1e-16_ohm_m2": 11.5, "resistivity_times_mean_free_path_along_worst_axis_1e-16_ohm_m2": 13.7, "spin_polarisation_of_current_percent": 32}, "structure": {"cell": {"a": 4.563, "b": 13.696, "c": 6.5}, "sites": [["Hf", "4k", 0, 0, 0.2459], ["Hf", "8n", 0, 0.3308, 0.2425], ["Fe", "4i", 0, 0.1648, 0], ["Ir", "2b", 0.5, 0, 0], ["Ir", "2c", 0.5, 0, 0.5], ["Ir", "4j", 0, 0.1653, 0.5]], "relaxed_in": "r²SCAN", "starting_structure": "a calculated one from the Alexandria database"}, "ground_state": {"method": "r²SCAN", "program": "dft", "energy_above_hull_meV_per_atom": 49, "magnetic_order": "ferromagnetic"}, "notes_on_the_results": {"notes": ["The plasma frequency is 4.66 eV along c, 4.28 along a and 4.28 along b, with a root mean square of 4.41.", "The resistivity times λ is 11.5 × 10⁻¹⁶ Ω m² along c, 13.7 along b and 13.7 along a, with a harmonic mean of 12.9.", "The mean plasma frequency is 3.59 eV for the majority spin and 2.57 eV for the minority spin, which add in squares. In these sums the two spins have 0.35 and 0.23 states per eV and atom, with root-mean-square velocities of 4.87 and 4.34 × 10⁵ m/s. With one relaxation time, the current's spin polarisation is 32%, in favour of the majority spin."]}, "run_times": {"this_property": ["r²SCAN single point with band energies, 17 runs (12 atoms, 432 k-points, spin-polarised): from 52 s (bands at 458 k-points) to 3.4 min (bands at 399 k-points) on 16 vCPUs, summing to 38 min.", "BoltzTraP2, band interpolation and Boltzmann transport, 4 runs (12 atoms, 17 bands): from 5 s (72 irreducible k-points) to 15 s (1,197 irreducible k-points) on 4 vCPUs (AMD EPYC), summing to 35 s.", "BoltzTraP2, band interpolation and Boltzmann transport (12 atoms, 17 bands, 3,210 irreducible k-points): 33 s on 32 vCPUs (AMD EPYC).", "Together these used 10 vCPU-hours."]}}